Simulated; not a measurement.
{"formula": "Cs4TlBr5", "space_group": "I4", "property": "relaxed structure and formation energy", "method": {"name": "r²SCAN+rVV10", "program": "our DFT code"}, "notes": ["A learned potential took the relaxation's first steps, and DFT finished it. No distortion of lower symmetry was looked for, except any that an order of spins or orbitals brings, so the crystal may be unstable against one.", "The values with spin–orbit coupling rest on a further run, with no atom moved. All the others leave it out. In our tests on six compounds, our DFT code and VASP differed by 0.01 eV per atom on average in the coupling's effect on the formation energy.", "The hull is built from a list of measured and predicted phases of these elements, in the same method. Most of those were relaxed by a learned potential and then loosely by DFT, which in a few left the potential's cell as it was.", "Without spin–orbit coupling, which lowers free atoms of Tl, Pb, Bi and Po, the cohesive energy is too high.", "A label such as Br1 counts that element's sites, in the structure's order.", "The formation energy is relative to bcc Cs, hcp Tl and solid Br₂.", "Our list of phases has no other structure of this formula, so none was compared.", "Without spin–orbit coupling, the gap in r²SCAN+rVV10 of a halide of Tl or Pb is typically about 10% too narrow.", "With spin–orbit coupling a gap in r²SCAN+rVV10 is usually too narrow, so it needn't be nearer the real one than the gap without."], "values": {"formation_energy_eV_per_atom": -1.791, "energy_above_hull_meV_per_atom": 48, "cohesive_energy_eV_per_atom": 3.08, "band_gap_eV": 4.21, "gap_is_direct": false, "least_direct_gap_eV": 4.23, "density_g_per_cm3": 4.21, "volume_Å3_per_atom": 44.74, "magnetic_order": "none", "formation_energy_with_spin_orbit_eV_per_atom": -1.772, "band_gap_with_spin_orbit_eV": 3.83, "least_direct_gap_with_spin_orbit_eV": 3.83, "dimensions_of_bonding": 3, "is_polar": true, "nearest_neighbours_Å": {"Tl–Br": 3.18, "Cs–Br": 3.54}, "neighbours": {"Cs": "6 Br at 3.54 to 3.66 Å [CsBr₆ octahedron, angles 81 to 94°]", "Tl": "5 Br (1 at 3.18 and 4 at 3.37 Å) [TlBr₅ square pyramid; 1 more Br at 3.97 Å]", "Br1": "1 Tl at 3.18 Å and 4 Cs at 3.54 Å", "Br2": "1 Tl at 3.37 Å and 5 Cs at 3.57 to 3.66 Å"}, "lowest_mixture_of_other_formulas": [{"formula": "CsBr", "space_group": "Pm-3m", "share_of_atoms": 0.8, "formation_energy_eV_per_atom": -2.06, "structure_is_from": "the Materials Project"}, {"formula": "TlBr", "space_group": "Pm-3m", "share_of_atoms": 0.2, "formation_energy_eV_per_atom": -0.954, "structure_is_from": "the Materials Project"}], "energy_above_that_mixture_meV_per_atom": 48}, "structure": {"cell": {"a": 11.192, "c": 7.144}, "sites": [["Cs", "8c", 0.0954, 0.299, 0], ["Tl", "2a", 0, 0, 0.5017], ["Br", "2a", 0, 0, 0.0569], ["Br", "8c", 0.0954, 0.2854, 0.5001]], "relaxed_in": "r²SCAN+rVV10", "before_relaxation": {"source": "a calculated one from the Alexandria database", "space_group": "I4", "cell": {"a": 11.461, "c": 7.328}, "sites": [["Cs", "8c", 0.0982, 0.2988, 0], ["Tl", "2a", 0, 0, 0.4823], ["Br", "2a", 0, 0, 0.0462], ["Br", "8c", 0.0946, 0.2871, 0.4997]]}}, "notes_on_the_results": {"notes": ["The relaxed crystal is itself among the listed phases, one from Alexandria.", "No moments survive from a start with parallel spins.", "The band gap is indirect, from the zone-boundary point k = (0.5, 0.5, 0.5) to a point near k = (0.02, 0, 0.49). The least direct gap lies at the zone-boundary point k = (0.5, 0, 0.5). Here k is in the reciprocal axes of the conventional cell."], "on_the_method": {"known_error": "On compounds with a large volume per atom in our tests, it missed measured formation enthalpies by 0.06 eV per atom and volumes by 1.7% on average. Its competing phases and elements may have used any of our builds. Put on one zero, their energies agreed within 0.13 meV per atom in nine of ten, but about one magnetic run in fifty ended in another state."}}, "run_times": {"relaxation_and_ground_state": ["The learned potential PET-MAD, first guess at the structure, which DFT may not use (10 atoms): 9 s on 4 vCPUs (AMD EPYC).", "Our DFT code, r²SCAN+rVV10 single point, 2 runs (10 atoms): 12 s (3×3×3 k-mesh) and 24 s (24 k-points, spin-polarised) on 4 vCPUs (Intel Xeon).", "Our DFT code, r²SCAN+rVV10 relaxation (10 atoms, 24 k-points, 7 steps): 35 s on 4 vCPUs (Intel Xeon).", "Our DFT code, r²SCAN+rVV10 relaxation (10 atoms, 96 k-points, 2 steps): 7 s on 16 vCPUs (Intel Xeon).", "Our DFT code, r²SCAN+rVV10 single point with band energies, 2 runs (10 atoms, 24 k-points): 7 s (bands at 37 k-points) and 16 s (bands at 44 k-points) on 16 vCPUs.", "Our DFT code, r²SCAN+rVV10+SOC single point with band energies, 2 runs (10 atoms, 3×3×3 k-mesh): 10 s (bands at 9 k-points) and 16 s (with a search for the band edges over many further k-points) on 16 vCPUs.", "Together these used 20 vCPU-minutes."]}}